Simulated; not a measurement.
{"formula": "BaPbF6", "space_group": "R-3", "property": "point defect", "of": {"defect": "O on F's site"}, "method": {"name": "r²SCAN supercell at one k-point, searched from several starting structures in PBEsol, corrected for its size, and set against HSE06's band edges", "program": "VASP 6.6.1, with our DFT code for the band edges and the permittivity, and pydefect 0.10.1 for the correction", "known_error": "Twenty-four acceptors' levels were 0.26 eV from measured ones on average, and mostly too deep; formation energies were 0.5 eV off for Schottky and Frenkel pairs, nearly all in halides, and a like calculation of neutral oxygen vacancies was 0.8 eV off."}, "notes": ["Charges from +3 to −1 were calculated, in a supercell of 64 atoms whose images lie 10.0 Å apart. There, at one mean-value k-point, away from Γ, VASP relaxed 14 defect structures with PBEsol, and then, with r²SCAN, the best at each charge that the defect held. A relaxation stops, often at its first step in the second functional, once it is predicted to gain under 4 meV more in the first or 8 meV in the second, and that gain is counted. One that runs out of steps may have up to 50 meV left. The size correction (after Kumagai and Oba) uses a static permittivity of 9.2 to 9.9 by axis.", "Only the nearest neighbours are listed, so longer bonds may be left out.", "The remaining notes are on the crystal's structure and ground state.", "The gap of a halide in r²SCAN is typically 25 to 35% too narrow, by our tests."], "caution": "Some of these results are doubtful; see the notes after them.", "values": {"stable_charges": null, "transition_levels": null, "formation_energy_with_fermi_level_at_valence_band_top_eV": null, "formation_energy_with_fermi_level_in_mid_gap_eV": null}, "structure": {"cell": {"a": 7.449, "c": 7.517}, "sites": [["Ba", "3a", 0, 0, 0], ["Pb", "3b", 0, 0, 0.5], ["F", "18f", 0.059, 0.2379, 0.6768]], "relaxed_in": "r²SCAN", "starting_structure": "a calculated one from the Materials Cloud three-dimensional crystals database, as copied in the data set Massive Atomic Diversity"}, "ground_state": {"method": "r²SCAN", "program": "our DFT code", "energy_above_hull_meV_per_atom": 0, "magnetic_order": "none"}, "notes_on_the_results": {"notes": ["The band edges are HSE06's, by our DFT code, 5.4 eV apart. Aligned by the mean electrostatic potential, HSE06's valence-band top lies 0.98 eV below r²SCAN's, and its conduction-band bottom 0.37 eV above r²SCAN's, whose gap is 4.01 eV with the supercell's settings. These values leave out spin–orbit coupling, which widens the ground state's gap by 0.02 eV. Unless it is said below, a deep level stays put while those edges move, so its depth changes by that edge's shift.", "The defect's levels aren't settled, since at a charge of +3 the whole cell rearranged. Started from the same rearrangement, the perfect supercell gains nothing that matters in PBEsol, so the rearrangement is the defect's own, and reaches too far for this cell.", "The study goes on without counting those runs of the defect, so none of the numbers below is settled. That leaves no calculated state at a charge of +3, though one there may be stable. It may lie far lower, so any formation energy below may be far too high, and any charge beyond those that were calculated is a guess. As the Fermi level rises through the gap, the defect's charge goes from +2 to +1, then 0, then −1. (+2/+1) lies 1.46 eV above the valence-band top and 3.91 eV below the conduction-band bottom. (+1/0) lies 1.99 eV above the valence-band top and 3.38 eV below the conduction-band bottom. (0/−1) lies 3.94 eV above the valence-band top and 1.43 eV below the conduction-band bottom. A missing state could only deepen the acceptor level.", "At a charge of −1, it has 1 Pb at 1.98 Å and 2 Ba at 2.70 to 2.74 Å, where F had 1 Pb at 2.08 Å and 2 Ba at 2.80 to 2.91 Å. At a charge of 0, with one unpaired electron and 89% of the atoms' spin on one O, it has 1 Pb at 2.11 Å, 1 F at 2.50 Å and 2 Ba at 2.81 to 2.93 Å, where F had 1 Pb at 2.08 Å and 2 Ba at 2.80 to 2.91 Å. At a charge of +1, it has 1 F at 1.47 Å, 1 Pb at 2.23 Å and 2 Ba at 2.82 to 3.05 Å, where F had 1 Pb at 2.08 Å and 2 Ba at 2.80 to 2.91 Å, and lies 0.7 Å off the site. At a charge of +2, with one unpaired electron and 71% of the atoms' spin on one O, it has 1 F at 1.39 Å and 1 Ba at 2.89 Å, where F had 1 Pb at 2.08 Å and 2 Ba at 2.80 to 2.91 Å (of which 1 Ba is now 3.53 Å away and 1 Pb is now 2.50 Å away), and lies 0.7 Å off the site, and one F atom has moved 1.0 Å towards the defect's site.", "Formation energy, not settled: 3.06 eV with the Fermi level in mid-gap (−0.38 eV at the valence-band top and 1.63 eV at the conduction-band bottom), under the conditions of growth that favour the defect most, with chemical potentials, counted from the elements at 0 K, of −1.10 eV for O and −1.49 eV for F, in equilibrium with O₂ gas at 1000 K and 1 bar, solid Ba₂PbF₈ (structure by analogy) and solid Pb₃F₈ (structure by analogy). Where the energy is below zero, the defect would form until it had moved the Fermi level.", "At a charge of −1 the defect can capture a hole from the valence-band top, which frees 3.94 eV. Its luminescence isn't settled, since its levels aren't, so these numbers are only for information. The atoms then move, by 5.8 amu^½ Å in mass-weighted distance, and give 1.56 eV to phonons, so the emission peaks at 2.38 eV. Of that relaxation, 0.56 eV is the correction for the cell's size, mostly for the ions' polarisation beyond it. The motion and its forces are only those within the cell. By the forces that set off that motion, the phonons' mean energy is 40 meV, and so the Huang–Rhys factor is 39. That makes the band 0.59 eV wide at half its height in the cold, and 0.73 eV at 300 K. The two states' parabolas cross 0.91 eV up, which is the classical barrier to capture without light. Any error in HSE06's gap passes into these energies.", "At a charge of +3 at least one starting structure didn't settle, or rearranged the whole cell, and is left out.", "These further numbers aren't settled. A state at a charge of +3 isn't counted, since the whole cell rearranged. If it is counted, then by r²SCAN's own states, at +3, +2, +1, 0 and −1, (+3/+2) lies 1.10 eV above the valence-band top."]}, "run_times": {"this_property": ["Our DFT code, r²SCAN single point (8 atoms, 81 k-points): 6 s on 4 vCPUs (AMD EPYC).", "Our DFT code, HSE06 single point with band energies (8 atoms, 54 k-points, bands at 2 k-points): 19 s on 16 vCPUs (AMD EPYC).", "Our DFT code, r²SCAN single point with band energies (8 atoms, 160 k-points, bands at 4 k-points): 8 s on 4 vCPUs (AMD EPYC).", "Our DFT code, r²SCAN DFPT Γ-point phonons, permittivity and Born charges with their ground state (8 atoms, 81 k-points, further k-points of its own for the field's response): 16 s on 16 vCPUs (AMD EPYC).", "pydefect, finite-size charge corrections, 16 runs: 2 to 4 s each on 4 vCPUs, summing to 42 s.", "Its runs, timed or not, include those on the perfect crystal, and any on an element, but not those behind its hull of competing phases."]}}